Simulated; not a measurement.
{"formula": "(C6H8N2)(C6I2F4)", "space_group": "P-1", "property": "refractive index and optical absorption", "method": {"name": "r²SCAN+rVV10 by independent particles, moved to HSE06's gap, without excitons, local fields, phonons or spin–orbit coupling", "program": "dft", "known_error": "In our tests on three crystals of molecules or rare-gas atoms the refractive index was 6 to 9% too high, partly because their relaxed cells are denser than the measured ones."}, "notes": ["Local fields, which are strong in a molecule or a molecular ion, would lower the index most along its bonds, and can halve the birefringence. If p, d or f levels of I form a band edge, spin–orbit coupling mixes them, which can brighten a weak or forbidden transition, though not one that parity forbids, and can shrink the spread between polarisations.", "The onsets rest on HSE06's gap, which is too narrow in such crystals, and leave out excitons, which lower a real edge and so take back much of that error, or reverse it. In our two tests, that gap lay 0.3 and 0.4 eV above the measured edge of absorption.", "Coordinates of k are in the reciprocal axes of the conventional cell.", "The remaining notes are on the crystal's structure and ground state.", "In a crystal of molecules, the gap in r²SCAN+rVV10 was typically 35 to 45% narrower than by G₀W₀ in our tests."], "caution": "Some of these results are doubtful; see the notes after them.", "values": {"refractive_index_at_long_wavelengths": 1.82, "electronic_permittivity": 3.3, "refractive_index_at_589_nm": 1.87, "refractive_index_at_589_nm_by_polarisation": {"at 36° from c": 1.66, "at 29° from b": 1.82, "at 47° from a": 2.1}, "birefringence_at_long_wavelengths": 0.39, "birefringence_at_589_nm": 0.436, "abbe_number": 22, "onset_of_direct_absorption_at_1_per_μm_eV": 4.04, "onset_above_band_gap_eV": 0.14, "onset_of_direct_absorption_at_10_per_μm_eV": 4.59, "direct_absorption_at_589_nm_per_μm": 0, "efficiency_of_an_ideal_solar_cell_0.5_μm_thick_by_direct_absorption_percent": 0.0}, "structure": {"cell": {"a": 5.631, "b": 6.224, "c": 10.227, "alpha": 85.41, "beta": 76.67, "gamma": 77.61}, "sites": [["C", "2i", 0.0625, 0.2841, 0.0427], ["C", "2i", 0.0816, 0.1625, 0.5464], ["C", "2i", 0.1297, 0.9141, 0.3843], ["C", "2i", 0.1745, 0.5971, 0.905], ["C", "2i", 0.1739, 0.3354, 0.6015], ["C", "2i", 0.2337, 0.38, 0.9497], ["H", "2i", 0.0265, 0.4322, 0.6753], ["H", "2i", 0.2352, 0.8449, 0.2891], ["H", "2i", 0.2494, 0.4449, 0.5214], ["H", "2i", 0.3249, 0.2585, 0.6513], ["N", "2i", 0.2097, 0.0739, 0.4296], ["I", "2i", 0.4308, 0.7381, 0.7596], ["F", "2i", 0.1318, 0.0748, 0.0823], ["F", "2i", 0.4602, 0.2577, 0.9039]], "relaxed_in": "r²SCAN+rVV10", "starting_structure": "a measured one from the Crystallography Open Database"}, "ground_state": {"method": "r²SCAN+rVV10", "program": "dft", "energy_above_hull_meV_per_atom": 361, "magnetic_order": "none"}, "notes_on_the_results": {"notes": ["Every transition is moved up by 0.89 eV, which makes the least direct gap 3.93 eV, as in HSE06. The band gap in HSE06 is 3.90 eV, and without phonons nothing is absorbed between the two.", "The transition across r²SCAN+rVV10's least direct gap, at the zone-boundary point k = (0.5, 0, 0.5), is forbidden or nearly so: its Kane energy 2|p|²/m is under 0.01 eV. The first transition at that point whose mean Kane energy is 1 eV or more lies 1.12 eV higher.", "Some polarisation reaches 1 per μm at 3.94 eV, and each has done so by 4.39 eV. But they don't all reach it at once until 4.93 eV.", "Up to 11 eV, the mean ε₂, smoothed by 0.1 eV, has 5 peaks, of which the lowest in energy and the most prominent are 5.6 at 5.2 eV, 2.8 at 7.0 eV, 3.8 at 7.9 eV and 3.9 at 9.4 eV.", "Spin–orbit coupling, which is left out, narrows the least direct gap by 0.07 eV, and may move the onsets by as much."]}, "run_times": {"this_property": ["HSE06 single point with band energies (28 atoms, 18 k-points, bands at 7 k-points): 17 s on 16 vCPUs (AMD EPYC).", "r²SCAN+rVV10 single point with independent-particle optics (28 atoms, 60 k-points, 141 bands, k·p interpolation between the k-points): 27 s on 16 vCPUs (AMD EPYC).", "r²SCAN+rVV10 single point with independent-particle optics (28 atoms, 60 k-points, 1 k-point for the optics, 42 empty bands): 19 s on 16 vCPUs (AMD EPYC).", "Together these used 17 vCPU-minutes."]}}